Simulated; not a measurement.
{"formula": "Y3Fe5O12", "space_group": "Ia-3d", "property": "the electronic and static permittivities, Born charges and optical vibrations at Γ", "method": {"name": "the dielectric response, starting from the crystal as relaxed in PBE", "program": "our DFT code", "run_in": "PBE", "as_run": ["Our DFT code calculated the response to a field and the vibrations at Γ by perturbation theory in PBE, for the relaxed crystal, in its magnetic order. The k-mesh may be coarse for the vibrations. It wasn't refined further, since a small error in their forces would change the static permittivity by under 4%."], "by_quantity": ["birefringence: PBE, of the electrons alone, at long wavelengths; in size", "refractive index: PBE, of the electrons alone, at long wavelengths"], "in_general": "Perturbation theory gives the electronic permittivity and, except in most magnets, the Born charges. Where it can't take the ground state's functional, another stands in. Harmonic vibrations give the ions' part. Against measurements, r²SCAN's electronic permittivity was typically 5% off (HSE06's 2%), at worst 31% high or 66% low, and the top frequency 3%. Across 120 crystals, r²SCAN's static permittivity was typically 4% off below 20, and 21% above. Our DFT code gives the electrons' response and force constants. A repeat uses VASP. Our own scripts take slopes where runs give only forces or Berry phases, impose symmetry and sum rules, find the modes, and apply Gonze and Lee's formulas.", "caveats": ["In our tests r²SCAN's ε∞ was 7% above measurement in GaAs, but 29% in Cu₂O, whose band edge has d states."]}, "caution": "Some of these results are doubtful; see the notes after them.", "values": {"electronic_permittivity": 9.36, "static_permittivity": 28.1, "refractive_index": 3.06, "birefringence": 0, "lowest_optical_vibration_at_Γ_in_cm⁻¹": 83, "highest_vibration_at_Γ_without_the_longitudinal_shift_in_cm⁻¹": 664, "highest_vibration_at_Γ_with_the_longitudinal_shift_in_cm⁻¹": 664}, "structure": {"cell": {"a": 12.414}, "sites": [["Y", "24c", 0.125, 0, 0.25], ["Fe", "16a", 0, 0, 0], ["Fe", "24d", 0.375, 0, 0.25], ["O", "96h", 0.0272, 0.0564, 0.6505]], "relaxed_in": "PBE", "starting_structure": "a measured one from the Crystallography Open Database"}, "notes_on_the_results": {"notes": ["Our DFT code calculated the response to a field and the vibrations at Γ by perturbation theory in PBE, for the relaxed crystal, in its magnetic order. The k-mesh may be coarse for the vibrations. It wasn't refined further, since a small error in their forces would change the static permittivity by under 4%.", "Electronic permittivity ε∞, with the ions held: 9.36. Well below the gap and above the vibrations, the mean gives a refractive index of 3.060. In PBE, whose gaps are usually too narrow, the least direct gap is only 0.74 eV, so the index and the figures that follow from it may be too large. In our tests r²SCAN's ε∞ was 7% above measurement in GaAs, but 29% in Cu₂O, whose band edge has d states.", "Born charges in e, as means over directions: Y +3.94, Fe1 +5.14, Fe2 +2.59 (principal values +2.10, +2.10 and +3.58), O −2.49 (principal values −3.48, −2.08 and −1.91).", "Static permittivity, with the ions free and the cell held: 28.1. Of the 18.7 that the ions add to the mean, 3.52 comes from the vibration at 272 cm⁻¹ (kinetic energy 86% O), 3.26 from that at 226 cm⁻¹ (76% Fe and 18% O) and 3.02 from that at 286 cm⁻¹ (76% O and 19% Fe). The lowest vibration that adds 0.1 or more is at 83 cm⁻¹ (59% Y and 33% Fe), and adds 0.53. The polar vibrations' mean frequency, weighted by what each adds and taken over inverse squares, is 182 cm⁻¹.", "Optical vibrations at Γ, without the longitudinal shift, run from 83 to 664 cm⁻¹, and number 237. The lowest one's kinetic energy is 59% Y and 33% Fe, and the highest one's 82% O and 18% Fe. With the field that a long polar wave brings, the polar vibrations reach 622 cm⁻¹ at most, so the highest frequency is still the 664 of one that isn't polar."], "on_the_method": {"caveats": ["In PBE, whose gaps are usually too narrow, the least direct gap is only 0.74 eV, so the index and the figures that follow from it may be too large."]}}, "run_times": {"this_calculation": ["Our DFT code, PBE DFPT Γ-point phonons, permittivity and Born charges with their ground state (80 atoms, 4×4×4 k-mesh, spin-polarised): 3.9 h on 32 vCPUs (AMD EPYC)."]}}